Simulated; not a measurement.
{"formula": "TiPt", "space_group": "P2_1/m", "property": "Bader charges", "method": {"name": "r²SCAN, with Bader's analysis of the density", "program": "our DFT code", "known_error": "In our tests on over 100 crystals, our DFT code's and VASP's mean charges of an element differed by 0.01 e in the median, and by about 0.3 e at most, in perchlorates, where our DFT code's match a calculation with all the electrons."}, "notes": ["A Bader charge is not an oxidation state: in a salt it's usually smaller, and in an alloy it also counts how the atoms share the space.", "Our own script averages the atoms' charges, and gives any maximum of the density on a bond between two like atoms of a non-metal or metalloid to those atoms.", "Electrons between the atoms, as in an electride, count as an atom's unless the density has a maximum there.", "The values leave out spin–orbit coupling."], "caution": "The crystal's structure or ground state is in some doubt; see the notes after the results.", "structure": {"cell": {"a": 2.79, "b": 4.567, "c": 4.888, "beta": 94.6}, "sites": [["Ti", "2e", 0.0653, 0.25, 0.3051], ["Pt", "2e", 0.4783, 0.25, 0.8161]], "relaxed_in": "r²SCAN", "starting_structure": "a calculated one from the Alexandria database"}, "values": {"mean_charges_e": {"Ti": 1.48, "Pt": -1.48}, "mean_basin_volumes_Å3": {"Ti": 9.7, "Pt": 21.4}}, "ground_state": {"method": "r²SCAN", "program": "our DFT code", "energy_above_hull_meV_per_atom": 0, "magnetic_order": "antiferromagnetic", "kind_of_order_is_decided_in_this_method": false}, "notes_on_the_results": {"notes": ["The remaining notes are on the crystal's structure and ground state.", "The magnetic order is undecided, since the lowest states are too close to rank with confidence. DFT often gives a metal weak moments that the real one lacks, so this one's may not be real."]}, "run_times": {"this_property": ["Our DFT code, r²SCAN single point with Bader charges (8 atoms, 1,700 k-points, spin-polarised): 66 s on 16 vCPUs (Intel Xeon)."]}}